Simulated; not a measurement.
{"formula": "Y6MnSn2S14", "space_group": "P3", "property": "relaxed structure and formation energy", "method": {"name": "r²SCAN", "program": "dft", "known_error": "On compounds other than oxides and halides in our tests, it missed measured formation enthalpies by 0.06 eV per atom and volumes by 1.6% on average. Its competing phases and elements may have used one too. Put on one zero, their energies agreed within 0.13 meV per atom in nine of ten, but about one magnetic run in fifty ended in another state."}, "notes": ["The values with spin–orbit coupling rest on a further run, with no atom moved and the spins started along c. All the others leave it out.", "The hull is built from a list of measured and predicted phases of these elements, in the same method. Most of those were relaxed by a learned potential and then loosely by DFT, which in a few left the potential's cell as it was.", "In our tests the cohesive energies of 22 transition metals missed by 0.4 eV per atom on average, and a compound carries its elements' errors in proportion.", "A label such as Y1 counts that element's sites, in the structure's order.", "Our list of phases has no other structure of this formula, so none was compared.", "Its gap is called direct or indirect in the zone of the magnetic cell, which is twice as large as the crystal's primitive cell and folds its bands.", "r²SCAN can choose the wrong magnetic order, or give one to a crystal that really has none."], "caution": "Some of these results are doubtful; see the notes after them.", "structure": {"cell": {"a": 9.696, "c": 6.235}, "sites": [["Y", "3d", 0.1541, 0.3581, 0], ["Y", "3d", 0.3632, 0.2098, 0.5124], ["Mn", "1a", 0, 0, 0.328], ["Sn", "1b", "1/3", "2/3", 0.4386], ["Sn", "1c", "2/3", "1/3", 0.9504], ["S", "1b", "1/3", "2/3", 0.8204], ["S", "1c", "2/3", "1/3", 0.3305], ["S", "3d", 0.1105, 0.2503, 0.5842], ["S", "3d", 0.0819, 0.5596, 0.2591], ["S", "3d", 0.2498, 0.1375, 0.1055], ["S", "3d", 0.5199, 0.0817, 0.7702]], "relaxed_in": "r²SCAN", "before_relaxation": {"source": "a guess, made by putting other elements into a known structure and scaling its cell", "space_group": "P3", "cell": {"a": 10.026, "c": 5.742}, "sites": [["Y", "3d", 0.1268, 0.3568, 0], ["Y", "3d", 0.3579, 0.2308, 0.505], ["Mn", "1a", 0, 0, 0.2769], ["Sn", "1b", "1/3", "2/3", 0.4108], ["Sn", "1c", "2/3", "1/3", 0.9183], ["S", "1b", "1/3", "2/3", 0.7808], ["S", "1c", "2/3", "1/3", 0.2877], ["S", "3d", 0.0888, 0.2498, 0.523], ["S", "3d", 0.1074, 0.5861, 0.2625], ["S", "3d", 0.2496, 0.1588, 0.0388], ["S", "3d", 0.5214, 0.1076, 0.7686]]}}, "values": {"formation_energy_eV_per_atom": -1.767, "energy_above_hull_meV_per_atom": 29, "cohesive_energy_eV_per_atom": 5.06, "band_gap_eV": 1.65, "gap_is_direct": false, "least_direct_gap_eV": 1.66, "density_g_per_cm3": 4.17, "volume_Å3_per_atom": 22.07, "magnetic_order": "antiferromagnetic", "kind_of_order_is_decided_in_this_method": true, "net_moment_μB_per_formula_unit": 0.0, "formation_energy_with_spin_orbit_eV_per_atom": -1.766, "band_gap_with_spin_orbit_eV": 1.65, "dimensions_of_bonding": 3, "is_polar": true, "nearest_neighbours_Å": {"Sn–S": 2.37, "Mn–S": 2.52, "Y–S": 2.71}, "neighbours": {"Y1": "7 S at 2.71 to 3.11 Å [2 more S at 3.75 to 3.80 Å]", "Y2": "7 S at 2.71 to 3.16 Å and 1 Mn at 3.27 Å [2 more S at 3.82 to 3.86 Å]", "Mn": "6 S (3 at 2.52 and 3 at 2.64 Å) and 3 Y at 3.27 Å [MnS₆ octahedron]", "Sn1 and Sn2": "4 S at 2.37 to 2.40 Å [SnS₄ tetrahedron, angles 100 to 118°]", "S1, S2 and S6": "1 Sn at 2.37 to 2.40 Å and 3 Y at 2.80 to 3.11 Å", "S3 and S5": "1 Mn at 2.52 to 2.64 Å and 3 Y at 2.71 to 2.80 Å", "S4": "1 Sn at 2.40 Å and 3 Y (1 at 2.88, 1 at 2.90 and 1 at 3.16 Å)"}, "shortest_distances_of_other_pairs_Å": {"Y–Sn": 3.75}, "lowest_mixture_of_other_formulas": [{"formula": "Y2S3", "space_group": "Ia-3", "share_of_atoms": 0.652, "formation_energy_eV_per_atom": -2.408, "structure_is_by_analogy": true}, {"formula": "SnS2", "space_group": "P-3m1", "share_of_atoms": 0.261, "formation_energy_eV_per_atom": -0.492, "structure_is_from": "the Materials Project"}, {"formula": "MnS", "space_group": "F-43m", "share_of_atoms": 0.087, "formation_energy_eV_per_atom": -1.12, "structure_is_from": "the Materials Project"}], "energy_above_that_mixture_meV_per_atom": 29}, "notes_on_the_results": {"notes": ["DFT reaches this structure both by itself and after a learned potential has taken the relaxation's first steps. No distortion of lower symmetry was looked for, except any that an order of spins or orbitals brings, so the crystal may be unstable against one.", "The crystal's relaxation moved far from the starting structure.", "Through its 7 S, Y1 shares edges with 4 Y, 1 Mn and 1 Sn, and corners with 6 Y, 1 Mn and 2 Sn. Through its 7 S, Y2 shares a face with 1 Mn, edges with 4 Y and 1 Sn, and corners with 6 Y and 2 Sn. Through its 6 S, Mn shares faces with 3 Y, edges with 3 Y, and corners with 3 Y. Through its 4 S, each Sn shares edges with 3 Y, and corners with 6 Y.", "The formation energy is relative to hcp Y (ferromagnetic in r²SCAN, unlike the real metal; the moments lower that metal by about 40 meV per Y atom), antiferromagnetic δ-Mn (lower in r²SCAN than its usual form), grey Sn and orthorhombic S₈.", "The Y₂S₃ in the mixture lies 9 meV per atom below a measured form, which is in space group P2_1/m (COD 4030479).", "The MnS in the mixture lies 45 meV per atom below its usual form, which is in space group Fm-3m (COD 9008675).", "Without a U, the gap in r²SCAN of a compound with moments on an open d shell can be several times too narrow."]}, "run_times": {"relaxation_and_ground_state": ["The learned potential PET-OMat, first guess at the structure, which DFT may not use (23 atoms): 13 s on 4 vCPUs (Intel Xeon).", "r²SCAN single point, 3 runs (23 atoms, 24 k-points, spin-polarised): from 26 s (light settings) to 37 s on 4 vCPUs (AMD EPYC), summing to 1.7 min.", "r²SCAN single point, 10 runs (spin-polarised): from 19 s (46 atoms, 12 k-points, light settings) to 1.9 min (46 atoms, 64 k-points, light settings) on 16 vCPUs (AMD EPYC), summing to 7.4 min.", "r²SCAN relaxation, 5 runs (spin-polarised): from 12 s (23 atoms, 16 k-points, 2 steps) to 35 s (46 atoms, 12 k-points, 7 steps) on 16 vCPUs (AMD EPYC), summing to 2.1 min.", "r²SCAN single point with band energies, 4 runs (46 atoms, spin-polarised): from 30 s (9 k-points, bands at 9 k-points) to 2.3 min (48 k-points, bands at 42 k-points) on 16 vCPUs (AMD EPYC), summing to 5.2 min.", "r²SCAN+SOC single point with band energies (46 atoms, 9 k-points, bands at 9 k-points): 11 min on 16 vCPUs (AMD EPYC).", "Together these used 6.9 vCPU-hours."]}}